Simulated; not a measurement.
{"formula": "Pd2ZrSn", "space_group": "Fm-3m", "property": "the formation energy and the cohesive energy", "method": {"name": "the RPA on formation and cohesion, starting from the crystal as relaxed in r²SCAN", "program": "VASP 6.6.1", "as_run": ["VASP calculated the energy by the RPA, with exact exchange, on r²SCAN's orbitals, for the structure that r²SCAN relaxed, and moved no atom."], "by_quantity": ["formation energy: RPA; from hcp Zr and white Sn", "cohesive energy: RPA"], "in_general": "Exact exchange plus correlation in the random-phase approximation (RPA), on r²SCAN's orbitals, for the relaxed crystal, its elements and most free atoms, without vibrations. It takes metals and magnets. In our tests it missed 41 measured formation enthalpies by 0.05 eV per atom on average, and r²SCAN by 0.07. Twelve light insulators' cohesive energies were 0.1 to 0.4 eV per atom below the measurements in Goldzak et al. (2022). VASP gives the exchange and correlation energies. In a second check, our DFT code repeats them for the crystal and most elements, but no free atom. Our own scripts combine and extrapolate runs with several cutoffs, k-meshes, boxes and frozen cores.", "caveats": ["The error is judged from the changes with the k-mesh and from tests against a second program. The cohesive energy's error also has an allowance for the free atoms, which is largest, and partly a guess, for an open d shell. Both errors leave out the RPA's own error.", "The RPA's orbitals, r²SCAN's and not PBEsol's, were chosen here partly because they matched measured energies and volumes slightly better, in tests that may have included this crystal."]}, "notes": ["VASP calculated the energy by the RPA, with exact exchange, on r²SCAN's orbitals, for the structure that r²SCAN relaxed, and moved no atom.", "The exact exchange has a correction for the frozen outer core of Sn, from separate runs with and without those shells in the valence.", "The error is judged from the changes with the k-mesh and from tests against a second program. The cohesive energy's error also has an allowance for the free atoms, which is largest, and partly a guess, for an open d shell. Both errors leave out the RPA's own error. Between two forms of one formula the elements cancel, which usually leaves an error of 0.01 to 0.025 eV per atom. The calculations went as far as 125 k-points for Pd₂ZrSn, with reduced cutoffs on the finest mesh."], "structure": {"cell": {"a": 6.593}, "sites": [["Pd", "8c", 0.25, 0.25, 0.25], ["Zr", "4a", 0, 0, 0], ["Sn", "4b", 0.5, 0.5, 0.5]], "relaxed_in": "r²SCAN", "starting_structure": "a calculated one from the Materials Cloud three-dimensional crystals database, as copied in the data set Massive Atomic Diversity"}, "values": {"formation_energy_by_the_RPA_in_eV_per_atom": "-0.84 (from hcp Zr and white Sn)", "cohesive_energy_by_the_RPA_in_eV_per_atom": 4.93}, "notes_on_the_results": {"notes": ["Formation energy by the RPA: −0.84 ± 0.03 eV per atom, from fcc Pd (space group Fm-3m), hcp Zr (space group P6_3/mmc) and white Sn (space group I4_1/amd), whose energies were found beforehand. Solid Pd, Zr and Sn are as r²SCAN+rVV10 relaxed them.", "r²SCAN itself gives a formation energy of −0.750 eV per atom, from ω-Zr (space group P6/mmm, lower in r²SCAN than its usual form) and grey Sn (space group Fd-3m). From the RPA's forms of the elements, without the false moments that it gives metallic Pd, it would give about −0.79.", "Cohesive energy by the RPA: 4.93 ± 0.10 eV per atom, from free atoms, without zero-point motion. For comparison, it gives 3.57 for fcc Pd, 5.9 ± 0.3 for hcp Zr and 3.28 for white Sn, in eV per atom.", "r²SCAN itself gives a cohesive energy of 5.04 eV per atom. On the same structure as the RPA, exact exchange alone gives 1.5 eV per atom. All of these leave out spin–orbit coupling, which lowers a free atom of Sn, whose shell is open. That alone would make a measured cohesive energy lower, by up to about 0.10 eV per atom."], "on_the_method": {"uncertainty_of_the_calculation": {"formation energy": "0.03 eV per atom", "cohesive energy": "0.1 eV per atom"}}}, "run_times": {"this_calculation": ["Choice of k-meshes: 2 s on 4 vCPUs (AMD EPYC).", "VASP, r²SCAN ground state (4 atoms, 18×18×18 k-mesh): 2.6 min on 16 vCPUs (AMD EPYC).", "VASP, RPA@r²SCAN total energy with its ground state (4 atoms, 3×3×3 k-mesh, 460 eV cutoff, all bands, 307 eV response cutoff): 8.4 min on 32 vCPUs (Intel Xeon).", "VASP, EXX@r²SCAN energy with its ground state, 2 runs (4 atoms, 3×3×3 k-mesh): 28 to 37 s each on 16 vCPUs.", "VASP, RPA@r²SCAN total energy at reduced cutoffs with its ground state, 2 runs (4 atoms, 380 eV cutoff, bands to 204 eV, 139 eV response cutoff): 1.7 min (3×3×3 k-mesh) and 5.2 min (4×4×4 k-mesh) on 16 vCPUs (AMD EPYC).", "VASP, RPA@r²SCAN total energy at reduced cutoffs with its ground state (4 atoms, 5×5×5 k-mesh, 380 eV cutoff, bands to 204 eV, 139 eV response cutoff): 6.6 min on 32 vCPUs (Intel Xeon).", "Together these used 11 vCPU-hours."]}}